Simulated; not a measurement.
{"formula": "TaMnCo4", "space_group": "F-43m", "property": "electric field gradients and quadrupole couplings", "method": {"name": "r²SCAN", "program": "dft", "known_error": "In our tests on 74 crystals, none a known magnet or with a U, 83 quadrupole couplings lay typically 10% from the measured ones, but small ones can be far off, and in four salts with nearly degenerate d orbitals Fe's Mössbauer splittings were mostly 1.6 to 3 times too large."}, "notes": ["The gradients are for atoms at rest. Vzz is the tensor's principal value of largest size. A coupling is the size of eQVzz/h, for the isotope's tabulated quadrupole moment Q (Stone, IAEA, INDC(NDS)-0833, 2021).", "Spin–orbit coupling is left out, which can move the gradients at and beside Ta. In our tests it moved some heavy elements' by next to nothing, and Bi's in Bi₂Se₃ by over half.", "The gradients are those of the magnetic state, whose order, uneven filling of the orbitals or slight distortion can give a site a gradient or an asymmetry that the structure's symmetry forbids. Where it makes a site's atoms differ, the largest is given. An NQR line leaves out the hyperfine field of that order, which would split it.", "The remaining notes are on the crystal's structure and ground state.", "r²SCAN puts the magnetic metals Cr, Fe and Co too low in energy beside many of their compounds, so one that has been made can seem unstable, most of all where that element is among its competing phases.", "r²SCAN can give a metal moments that are too large, or that the real one lacks, and can choose the wrong order."], "structure": {"cell": {"a": 6.657}, "sites": [["Ta", "4a", 0, 0, 0], ["Mn", "4c", 0.25, 0.25, 0.25], ["Co", "16e", 0.6246, 0.6246, 0.6246]], "relaxed_in": "r²SCAN", "starting_structure": "a calculated one from the Alexandria database"}, "values": {"sites": {"Ta": {"Vzz_1e21_V_per_m2": 0.0}, "Mn": {"Vzz_1e21_V_per_m2": 0.0}, "Co": {"Vzz_1e21_V_per_m2": -5.53, "asymmetry": 0.0, "Vzz_axis": "along ⟨111⟩", "isotope": "59Co", "quadrupole_coupling_size_MHz": 56.2, "highest_NQR_line_MHz": 12.0}}}, "ground_state": {"method": "r²SCAN", "program": "dft", "energy_above_hull_meV_per_atom": 36, "magnetic_order": "ferromagnetic"}, "notes_on_the_results": {"notes": ["Among the atoms of Co, Vzz lies along 4 different directions.", "By Löwdin's projections, Co's d orbitals hold 7.78 electrons, and dxy + dx²−y² − (dxz + dyz)/2 − dz² is −0.04, with z along the axis of Vzz. These counts move charge from anions to cations, so they compare only between sites with like neighbours, and to about 0.03 electron. A positive imbalance makes Vzz more positive, but uneven p orbitals, which aren't counted, often outweigh it."]}, "run_times": {"this_property": ["r²SCAN single point with electric field gradients, 2 runs (6 atoms, spin-polarised): 95 s (14×14×14 k-mesh) and 2.4 min (17×17×17 k-mesh) on 4 vCPUs (AMD EPYC).", "r²SCAN single point (6 atoms, 11×11×11 k-mesh, spin-polarised): 50 s on 4 vCPUs (AMD EPYC).", "Together these used 19 vCPU-minutes."]}}